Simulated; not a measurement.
{"formula": "NaBa3TaO6", "space_group": "R-3c", "property": "Seebeck coefficient against doping and temperature", "of": {"carriers": "electrons"}, "method": {"name": "Boltzmann equation at a constant relaxation time, on r²SCAN's bands with spin–orbit coupling", "program": "The DFT code and BoltzTraP2 26.3.1", "known_error": "In our only tests with gaps over 1 eV in r²SCAN, on three oxides and TiCoSb, whose gaps reach 2.2 eV, it fell short of all 14 measured coefficients, typically by a third."}, "notes": ["BoltzTraP2 interpolated the bands from 101 k-points that symmetry leaves distinct, and misses further points near the edges by about 2 meV.", "Each mass is that of one parabolic band with as many electrons and the same conductivity or Seebeck coefficient.", "The values without an axis are for grains of all orientations side by side.", "While one sign of carrier conducts, the coefficient depends on how the relaxation time changes with energy, and not on its length. The second set of values has scattering in proportion to the density of states, which in doped crystals missed measurements by more, nearly always falling short, and sometimes had the wrong sign.", "The highest power factor is sought among the dopings of 10¹⁷ to 10²¹ per cm³ that give the coefficient the carriers' own sign, and leave the Fermi level within 0.5 eV of the gap.", "Doping only moves the Fermi level in the static crystal's bands, which is crude at 10²¹ per cm³. Phonon drag and polarons are left out, and whether the crystal can be so doped or so heated isn't calculated.", "The remaining notes are on the crystal's structure and ground state.", "In a wide-gap oxide of Ti, V, Nb, Ta, Mo or W, the gap in r²SCAN is typically 0 to 15% below the measured edge of absorption, by our tests."], "structure": {"cell": {"a": 10.296, "c": 11.936}, "sites": [["Na", "6a", 0, 0, 0.25], ["Ba", "18e", 0.3513, 0, 0.25], ["Ta", "6b", 0, 0, 0], ["O", "36f", 0.0202, 0.1683, 0.4021]], "relaxed_in": "r²SCAN", "starting_structure": "a calculated one from the Materials Project"}, "values": {"net_doping_per_cm3": [1e+18, 1e+19, 1e+20, 1e+21], "seebeck_coefficient_microvolt_per_K": {"300 K": [-598, -400, -210, -66], "600 K": [-682, -484, -288, -104], "900 K": [-718, -520, -322, -125]}, "seebeck_coefficient_with_scattering_by_density_of_states_microvolt_per_K": {"300 K": [-540, -343, -158, -41], "600 K": [-632, -434, -240, -78], "900 K": [-682, -484, -288, -106]}, "seebeck_coefficient_by_axis_microvolt_per_K": {"a": {"300 K": [-589, -392, -201, -44], "600 K": [-662, -463, -266, -78], "900 K": [-698, -500, -302, -109]}, "c": {"300 K": [-605, -407, -218, -78], "600 K": [-696, -497, -301, -116], "900 K": [-729, -530, -332, -133]}}, "conductivity_over_relaxation_time_1e18_per_ohm_m_s": {"300 K": [0.028, 0.28, 2.7, 22], "600 K": [0.024, 0.24, 2.4, 20], "900 K": [0.02, 0.2, 2.0, 17]}, "conductivity_over_relaxation_time_by_axis_1e18_per_ohm_m_s": {"a": {"300 K": [0.019, 0.19, 1.8, 12], "600 K": [0.014, 0.14, 1.4, 9.8], "900 K": [0.011, 0.11, 1.1, 8.0]}, "c": {"300 K": [0.046, 0.46, 4.6, 43], "600 K": [0.043, 0.43, 4.3, 40], "900 K": [0.039, 0.39, 3.9, 35]}}, "fermi_level_above_the_conduction_band_bottom_eV": {"300 K": [-0.12, -0.06, 0.01, 0.14], "600 K": [-0.29, -0.17, -0.05, 0.12], "900 K": [-0.48, -0.31, -0.12, 0.1]}, "conductivity_mass_in_electron_masses": {"300 K": [1.0, 1.0, 1.0, 1.3], "600 K": [1.2, 1.2, 1.2, 1.4], "900 K": [1.4, 1.4, 1.4, 1.7]}, "seebeck_mass_in_electron_masses": {"300 K": [2.2, 2.2, 2.3, 2.2], "600 K": [2.2, 2.2, 2.1, 1.9], "900 K": [1.9, 1.9, 1.9, 1.6]}, "highest_power_factor_over_relaxation_time_1e10_W_per_m_K2_s": {"300 K": 14, "600 K": 27, "900 K": 32}, "doping_at_that_power_factor_per_cm3": {"300 K": 3e+20, "600 K": 4e+20, "900 K": 5e+20}, "seebeck_coefficient_at_that_power_factor_microvolt_per_K": {"300 K": -139, "600 K": -172, "900 K": -184}, "gap_of_these_bands_eV": 3.9}, "ground_state": {"method": "r²SCAN", "program": "dft", "energy_above_hull_meV_per_atom": 0, "magnetic_order": "none"}, "notes_on_the_results": {"notes": ["The bands have a gap of 3.90 eV, against a gap of 3.90 eV without spin–orbit coupling.", "Within 0.3 eV of their bottom, the conduction bands have minima at the zone-boundary point k = (0.5, 0.5, 0) (3 valleys) and at a point near k = (0, 0, 0.85) (2 valleys, 0.29 eV higher). Here k is in the reciprocal axes of the conventional cell. Valleys with a barrier of under 15 meV between them count as one."]}, "run_times": {"this_property": ["r²SCAN+SOC single point with band energies, 3 runs (22 atoms, 32 k-points): from 19 s (bands at 19 k-points) to 57 s (bands at 77 k-points) on 16 vCPUs (AMD EPYC), summing to 1.8 min.", "BoltzTraP2, band interpolation and Boltzmann transport (22 atoms, 24 bands, 101 irreducible k-points): 5 s on 4 vCPUs (Intel Xeon).", "BoltzTraP2, band interpolation and search for valleys (22 atoms, 24 bands, 101 irreducible k-points): 2 s on 4 vCPUs (Intel Xeon).", "Together these used 28 vCPU-minutes."]}}